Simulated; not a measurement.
{"formula": "YHfNi10", "space_group": "Pmmm", "property": "Bader charges", "method": {"name": "r²SCAN, with Bader's analysis of the density", "program": "our DFT code", "known_error": "In our tests on over 100 crystals, our DFT code's and VASP's mean charges of an element differed by 0.01 e in the median, and by about 0.3 e at most, in perchlorates, where our DFT code's match a calculation with all the electrons."}, "notes": ["Sites are numbered by element in the order of the structure's list, and are given only where an element's atoms differ by 0.05 e or more.", "A Bader charge is not an oxidation state: in a salt it's usually smaller, and in an alloy it also counts how the atoms share the space.", "Our own script averages the atoms' charges, and gives any maximum of the density on a bond between two like atoms of a non-metal or metalloid to those atoms.", "Electrons between the atoms, as in an electride, count as an atom's unless the density has a maximum there.", "The values leave out spin–orbit coupling."], "caution": "The crystal's structure or ground state is in some doubt; see the notes after the results.", "values": {"mean_charges_e": {"Y": 1.73, "Hf": 1.81, "Ni": -0.35}, "charges_of_unlike_sites_e": {"Ni1": -0.29, "Ni2": -0.35, "Ni3": -0.4, "Ni4": -0.4, "Ni5": -0.32}, "mean_basin_volumes_Å3": {"Y": 14.0, "Hf": 13.6, "Ni": 12.6}}, "structure": {"cell": {"a": 3.914, "b": 4.755, "c": 8.252}, "sites": [["Y", "1a", 0, 0, 0], ["Hf", "1g", 0, 0.5, 0.5], ["Ni", "1d", 0.5, 0, 0.5], ["Ni", "1f", 0.5, 0.5, 0], ["Ni", "2q", 0, 0, 0.3406], ["Ni", "2r", 0, 0.5, 0.1764], ["Ni", "4v", 0.5, 0.2543, 0.2572]], "relaxed_in": "r²SCAN", "starting_structure": "a calculated one from the Alexandria database"}, "ground_state": {"method": "r²SCAN", "program": "our DFT code", "energy_above_hull_meV_per_atom": 34, "magnetic_order": "ferromagnetic"}, "notes_on_the_results": {"notes": ["The remaining notes are on the crystal's structure and ground state.", "DFT often gives a metal weak moments that the real one lacks, so this one's may not be real."]}, "run_times": {"this_property": ["Our DFT code, r²SCAN single point with Bader charges (12 atoms, 576 k-points, spin-polarised): 44 s on 16 vCPUs (AMD EPYC)."]}}